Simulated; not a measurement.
{"molecule": "pyrazole", "what": "The cross section and rate for the ionisation of pyrazole by electrons, with its polarisability, in the gas", "formula": "C3H4N2", "smiles": "c1cn[nH]c1", "about": "Each species is calculated as one molecule in vacuum, in its lowest form found. Molecules are chosen to fill series, and some have never been made.", "series": ["The ions of aromatic heterocycles, in the gas"], "method": {"structure": "The lowest form found of the neutral, a singlet, from starts that the learned potential OrbMol-v2 proposed. It was relaxed in ωB97X-D3(BJ), in PySCF.", "cross_section": "The binary-encounter-Bethe (BEB) model of Kim and Rudd (Phys. Rev. A 50, 3954), a formula with no fitted constant, on the binding and kinetic energies of Hartree–Fock orbitals from PySCF 2.15.1. Those are in def2-TZVP. The level with the largest share (100%) of the orbital that ωB97X-D3(BJ)'s ion lacks is moved to ωB97M-V's vertical ionisation energy, as is any that lies above that, and the others keep Hartree–Fock's energies, which are often too deep. The rates depend strongly on those levels, so they're rougher than the peak. It's the total over all the ions that a collision gives, but leaves out excitation followed by autoionisation. Orbitals of like energies are listed together.", "on_G₀W₀'s_levels": "The same sum, on ωB97X-D3(BJ)'s orbitals in that basis, with their binding energies from PySCF's G₀W₀ (density-fitted, by analytic continuation), and with no level moved. Each estimates a band of the photoelectron spectrum, without spin–orbit coupling, though beyond about 20 eV a real band often breaks up into satellites. Levels that DFT puts deeper than 40 eV only keep DFT's energies, and are marked so. A level's make-up is Löwdin's, in the free atoms' orbitals.", "dipole_and_polarisability": "ωB97M-V without its VV10 term, in PySCF, with all electrons in x2c-TZVPPall and diffuse functions. The polarisability is the electronic part alone, from the dipole in small static fields."}, "checks_against_measurements": ["On 13 measured peak cross sections of main-group molecules (etchants, CO2 and halides of Si, Ga, Ge and Sn), BEB on Hartree–Fock's levels is off by a mean of 1.54 Å² (20.6%), and it misses the limits that were set beforehand (20% in values, 50% in their differences, and 85% of those with the right sign). Its mean signed error is -9.8%, and its largest is 3.71 Å². Its differences between related molecules are 38% off, and 10 of the 11 that are clearly not zero have the right sign. On those 13, BEB on G₀W₀'s levels is off by 22.7%, and misses the limits too. On 7 more (alcohols, oxides of nitrogen and C2H2), which are too few to judge, the two are off by 12.5% and 20.6%, or 16.1% and 19.5% with a rough value for SiMe4.", "The rates, and the cross sections away from the peak, aren't checked.", "On 240 measured photoelectron bands up to 20 eV, of 50 small closed-shell molecules with no metal (matched in order), G₀W₀ is off by a mean of 0.24 eV (1.6%) and at most 1.0 eV, which passes the limit of 3% that was set beforehand. On 58 measured first bands of closed shells, many with heavy atoms, G₀W₀ is off by a mean of 0.15 eV (1.3%) and at most 0.5 eV, which passes the limit of 3% that was set beforehand. Radicals' aren't checked.", "On 16 measured polarisabilities (of hydrides, halides, three metallocenes and OsO4), ωB97M-V is off by a mean of 0.31 Å³ (3.6%), which passes the limit of 6% that was set beforehand, as do its trends. Its mean signed error is -2.2%, and its largest is 0.93 Å³. Its differences between related molecules are 11% off, and 23 of the 23 that are clearly not zero have the right sign."], "vertical_ionisation_energy_eV": {"ωB97M-V": 9.47, "PBE0-D3(BJ)": 9.44, "r²SCAN-D4": 9.4, "B2GP-PLYP-D3(BJ)": 9.59, "CCSD(T)": 9.57}, "Hartree–Fock_orbitals_[binding_eV,kinetic_eV,electrons]": [[9.4, 34.1, 2, "moved to the ionisation energy"], [9.9, 37.2, 2], [12.5, 51.3, 2], [15.3, 37.3, 2], [16.1, 38.4, 2], [16.6, 34.3, 2], [16.6, 41.5, 2], [20.2, 36.0, 2], [21.8, 42.1, 2], [22.4, 41.3, 2], [28.6, 46.0, 2], [29.9, 53.1, 2], [37.5, 51.3, 2], [306.1, 435.9, 6], [424.8, 601.9, 4]], "BEB_cross_section_Å²": {"10 eV": 0.0833, "12 eV": 0.633, "15 eV": 1.53, "20 eV": 3.31, "30 eV": 6.27, "50 eV": 9.01, "70 eV": 9.74, "100 eV": 9.63, "200 eV": 7.82, "500 eV": 4.67, "1000 eV": 2.85}, "its_peak": {"eV": 80, "Å²": 9.79}, "BEB_rate_coefficient_for_Maxwellian_electrons_m³_per_s": {"kT = 2 eV": {"value": 2.9e-16, "with_the_methods'_highest_and_lowest_ionisation_energies": [2.8e-16, 3e-16]}, "kT = 3 eV": {"value": 2.1e-15, "with_the_methods'_highest_and_lowest_ionisation_energies": [2.1e-15, 2.2e-15]}, "kT = 5 eV": {"value": 1.3e-14, "with_the_methods'_highest_and_lowest_ionisation_energies": [1.3e-14, 1.3e-14]}, "kT = 10 eV": {"value": 6.5e-14, "with_the_methods'_highest_and_lowest_ionisation_energies": [6.4e-14, 6.5e-14]}}, "on_G₀W₀'s_levels": {"G₀W₀_levels_[binding_eV,kinetic_eV,electrons,make-up]": [[9.5, 36.6, 2, "65% C 2p, 33% N 2p"], [9.8, 39.1, 2, "57% C 2p, 41% N 2p"], [11.0, 52.6, 2, "67% N 2p"], [14.1, 37.9, 2, "72% C 2p, 20% H 1s"], [14.9, 35.1, 2, "64% N 2p, 33% C 2p"], [15.0, 39.2, 2, "49% C 2p, 27% H 1s"], [15.5, 42.2, 2, "40% C 2p, 33% N 2p"], [18.3, 37.3, 2, "44% C 2p, 20% H 1s"], [19.7, 43.2, 2, "38% N 2p, 26% C 2p"], [20.2, 41.5, 2, "28% N 2p, 22% H 1s"], [24.7, 47.3, 2, "45% C 2s"], [25.8, 53.7, 2, "33% N 2s, 24% C 2s"], [31.9, 52.3, 2, "54% N 2s"], [279.9, 435.4, 6, "99% C 1s", "DFT's"], [393.4, 601.4, 4, "100% N 1s", "DFT's"]], "BEB_cross_section_Å²": {"10 eV": 0.0912, "12 eV": 0.704, "15 eV": 1.72, "20 eV": 3.88, "30 eV": 7.26, "50 eV": 10.2, "70 eV": 10.9, "100 eV": 10.7, "200 eV": 8.64, "500 eV": 5.13, "1000 eV": 3.12}, "its_peak": {"eV": 77, "Å²": 11.0}, "BEB_rate_coefficient_for_Maxwellian_electrons_m³_per_s": {"kT = 2 eV": 3.3e-16, "kT = 3 eV": 2.4e-15, "kT = 5 eV": 1.5e-14, "kT = 10 eV": 7.5e-14}, "agreement": "Its first level, at 9.51 eV, is within 1% of ωB97M-V's vertical ionisation energy. Its peak is 12% above that on Hartree–Fock's levels, and its rate at kT = 3 eV is 14% above theirs."}, "in_ωB97M-V": {"dipole_moment_D": 2.29, "mean_polarisability_Å³": 7.21}, "atoms_in_ωB97X-D3(BJ)_Å": "C 0.000 0.000 0.000; C 0.576 1.286 -0.100; N -0.348 2.233 -0.156; N -1.511 1.571 -0.093; C -1.355 0.231 0.001; H 0.501 -0.953 0.063; H 1.622 1.556 -0.132; H -2.371 2.090 -0.118; H -2.200 -0.438 0.059", "run_times": ["ωB97X-D3(BJ) relaxations of a neutral species, with its vibrations, and its single points in four functionals and with spin–orbit coupling, and its ions at that structure, its Hartree–Fock orbitals and its dipole in small fields, in PySCF (9 atoms): 420 s on 4 vCPUs (AMD EPYC).", "ωB97X-D3(BJ) single points of a neutral and its cation, with the neutral's Hartree–Fock orbitals and G0W0 levels, in PySCF (9 atoms): 25 s on 4 vCPUs (AMD EPYC)."]}